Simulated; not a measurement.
{"formula": "BaAuGa2Ge", "space_group": "P4mm", "property": "Mössbauer parameters", "of": {"nucleus": "197Au"}, "method": {"name": "r²SCAN", "program": "dft", "known_error": "Those of linear gold(I) were 11 to 38% too small, and those of square-planar gold(III) up to 1.9 mm/s off, most of all where the measured one is near zero."}, "notes": ["Spin–orbit coupling is left out, which can move the gradients at and beside Au. In our tests it moved some heavy elements' by next to nothing, and Bi's in Bi₂Se₃ by over half.", "The line was fitted to shifts from −1.47 to +2.45 mm/s, so one outside that range may be further off."], "caution": "Some of these results are doubtful; see the notes after them.", "structure": {"cell": {"a": 4.596, "c": 10.744}, "sites": [["Ba", "1a", 0, 0, 0], ["Ba", "1b", 0.5, 0.5, 0.4951], ["Au", "1a", 0, 0, 0.3633], ["Au", "1b", 0.5, 0.5, 0.8693], ["Ga", "1a", 0, 0, 0.61], ["Ga", "1b", 0.5, 0.5, 0.1138], ["Ga", "2c", 0.5, 0, 0.7461], ["Ge", "2c", 0.5, 0, 0.2443]], "relaxed_in": "r²SCAN", "starting_structure": "a calculated one, made by putting other elements into a structure from the Materials Project or the Crystallography Open Database and relaxing it with the learned potential PET-OMat"}, "values": {"sites": {"Au1": {"isomer_shift_mm_per_s": null, "quadrupole_splitting_mm_per_s": -0.34, "Vzz_1e21_V_per_m2": -3.24, "asymmetry": 0, "Vzz_axis": "along c (towards a neighbouring Ga)"}, "Au2": {"isomer_shift_mm_per_s": null, "quadrupole_splitting_mm_per_s": -0.6, "Vzz_1e21_V_per_m2": -5.65, "asymmetry": 0, "Vzz_axis": "along c (towards a neighbouring Ga)"}}}, "ground_state": {"method": "r²SCAN", "program": "dft", "energy_above_hull_meV_per_atom": 36, "magnetic_order": "none"}, "notes_on_the_results": {"notes": ["The parameters are for atoms at rest. Velocities are for the γ ray of 77.3 keV. The splitting has the sign of eQVzz, for the ground level's tabulated quadrupole moment Q of +547 mb (Stone, IAEA, INDC(NDS)-0833, 2021). A site's number counts its element's sites in the structure's order.", "At Au1 the isomer shift comes out as +3.51 mm/s.", "At Au1, a coarser mesh of k-points changes the quadrupole splitting by 0.04 mm/s.", "At Au2 the isomer shift comes out as +4.07 mm/s.", "At Au2, a coarser mesh of k-points changes the quadrupole splitting by 0.05 mm/s.", "By Löwdin's projections in the DFT code, Au1's d orbitals hold 9.53 electrons, and dxy + dx²−y² − (dxz + dyz)/2 − dz² is −0.04, with z along the axis of Vzz; Au2's d orbitals hold 9.55 electrons, and dxy + dx²−y² − (dxz + dyz)/2 − dz² is −0.01, with z along the axis of Vzz. These counts move charge from anions to cations, so they compare only between sites with like neighbours, and to about 0.03 electron. A positive imbalance makes Vzz more positive, but uneven p orbitals, which aren't counted, often outweigh it.", "The isomer shift is against a source in Pt, from the density at the nucleus by a straight line that is fitted to the measured shifts of 12 sites. It misses those by nearly a fifth of their range, so the shift isn't given as a value.", "The remaining notes are on the crystal's structure and ground state.", "The crystal lies 36 meV per atom above another structure of this formula, one built by analogy with a form of BaAuIn₂Ge, in space group I4mm."]}, "run_times": {"this_property": ["r²SCAN single point with electric field gradients (10 atoms, 1,690 k-points): 2.3 min on 4 vCPUs (Intel Xeon).", "r²SCAN single point with electric field gradients on a coarser k-mesh as a check (10 atoms, 784 k-points): 80 s on 4 vCPUs (Intel Xeon).", "r²SCAN single point (10 atoms, 384 k-points): 38 s on 4 vCPUs (AMD EPYC).", "Together these used 17 vCPU-minutes."]}}